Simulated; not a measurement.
{"formula": "Y5Co2O12", "space_group": "P1", "property": "surface energy and band edges", "of": {"face": "(0 1 0)", "terminations": ["YCo2O4, with 4 O at 1.79 Å beneath it as cut", "4 O, with 2 Y at 0.44 Å beneath it as cut"]}, "method": {"name": "r²SCAN+U (U = 2.3 eV on Co) on a slab", "program": "dft"}, "notes": ["The cut breaks 9.8 Y–O (2.26 to 2.33 Å) and 4.9 Co–O (1.80 to 1.85 Å) bonds per nm², for the two new faces together.", "The slab's two sides differ, so its energy and stress are their means, and any pair of numbers is in the order of the terminations.", "With a U, the d or f electrons at a face may have several states, and no other was sought.", "The slab is bare and stoichiometric. A learned potential (PET-OMat) chose its cut.", "The remaining notes are on the crystal's structure and ground state.", "In our tests on oxides, the gap in r²SCAN with a U missed measured ones by 0.5 eV on average, and was about as often too wide as too narrow.", "r²SCAN+U can choose the wrong magnetic order, or give one to a crystal that really has none.", "With a U, an order of the d orbitals can distort a crystal far more than it really does."], "caution": "Some of these results are doubtful; see the notes after them.", "structure": {"cell": {"a": 5.716, "b": 6.695, "c": 7.147, "alpha": 105.46, "beta": 90.1, "gamma": 115.22}, "sites": [["Y", "1a", 0, 0, 0], ["Y", "1a", 0.0016, 0.9947, 0.4781], ["Y", "1a", 0.3071, 0.6119, 0.1426], ["Y", "1a", 0.6125, 0.2241, 0.2872], ["Y", "1a", 0.617, 0.227, 0.809], ["Co", "1a", 0.0725, 0.611, 0.6441], ["Co", "1a", 0.5601, 0.6114, 0.6429], ["O", "1a", 0.2084, 0.9223, 0.7202], ["O", "1a", 0.2103, 0.9157, 0.2185], ["O", "1a", 0.3107, 0.6131, 0.8162], ["O", "1a", 0.3143, 0.6094, 0.4739], ["O", "1a", 0.404, 0.3051, 0.065], ["O", "1a", 0.4091, 0.2916, 0.566], ["O", "1a", 0.7107, 0.918, 0.2212], ["O", "1a", 0.7282, 0.9311, 0.7217], ["O", "1a", 0.8115, 0.6118, 0.8172], ["O", "1a", 0.8155, 0.611, 0.4668], ["O", "1a", 0.8972, 0.3001, 0.5657], ["O", "1a", 0.9067, 0.308, 0.0683]], "relaxed_in": "r²SCAN+U (U = 2.3 eV on Co)", "starting_structure": "a guess, made by putting other elements into another crystal's structure, and relaxing or resizing it with learned potentials", "slab": {"atoms": 114, "thickness_A": 17.4, "surface_cell": {"a": 9.14, "b": 9.16, "gamma": 77.3}}}, "values": {"mean_surface_energy_J_per_m2": null, "ionisation_energy_eV": null, "electron_affinity_eV": null}, "ground_state": {"method": "r²SCAN+U", "program": "dft", "energy_above_hull_meV_per_atom": 17, "magnetic_order": "antiferromagnetic"}, "notes_on_the_results": {"notes": ["Those differ slightly, which adds to the error of any difference between the runs, and can by itself fail a check.", "As cut, the slab has an electric field inside, from a polar cut or from charge that passes between its sides, and it wasn't relaxed. Another termination of this face needn't have one. Such a field tilts a slab's levels, and makes its energy depend on its thickness. So its figures are unreliable, and none is given as a value.", "The remaining notes are on the crystal's structure and ground state.", "The crystal's structure is within 0.1 Å of space group C2.", "The crystal's relaxation began in space group C2/m with 19 atoms in the primitive cell, and didn't keep that symmetry."], "on_the_method": {"known_error": "None applies, since it gives no value."}}, "run_times": {"this_property": ["The learned potential PET-OMat, first guess at the structure, which DFT may not use (38 atoms): 9 s on 4 vCPUs (AMD EPYC).", "The learned potential PET-OMat, screening and relaxations of candidate slabs, 4 runs: from 78 s (at most 96 atoms, 1 face) to 11 min (at most 200 atoms, 8 faces) on 16 vCPUs, summing to 19 min.", "r²SCAN+U single point, out of memory, 4 runs (spin-polarised, cell with vacuum): from 10 s (114 atoms, 15 k-points) to 15 s (114 atoms, 16 k-points) on 32 vCPUs (Intel Xeon), summing to 55 s.", "r²SCAN+U single point, with its SCF unconverged, 3 runs (114 atoms, spin-polarised, cell with vacuum): from 80 min (15 k-points) to 1.8 h (16 k-points) on 32 vCPUs (Intel Xeon), summing to 4.6 h.", "r²SCAN+U single point (114 atoms, 16 k-points, spin-polarised, cell with vacuum): 88 min on 32 vCPUs (Intel Xeon).", "r²SCAN+U single point, 9 runs (spin-polarised): from 33 s (76 atoms, 4 k-points, cell with vacuum) to 48 min (114 atoms, 36 k-points, cell with vacuum) on 16 vCPUs, summing to 2.1 h.", "r²SCAN+U single point (114 atoms, 54 k-points, spin-polarised, cell with vacuum): 34 min on 32 vCPUs (AMD EPYC).", "r²SCAN+U relaxation in a fixed cell, 3 runs (spin-polarised, 6 steps): from 2.2 min (76 atoms, 9 k-points, cell with vacuum) to 4.0 min (114 atoms, 9 k-points, cell with vacuum) on 16 vCPUs (AMD EPYC), summing to 9.2 min.", "r²SCAN+U single point with band energies, 3 runs (spin-polarised): from 22 s (38 atoms, 18 k-points, bands at 1 k-point) to 4.3 min (114 atoms, 16 k-points, bands at 14 k-points, cell with vacuum) on 16 vCPUs (AMD EPYC), summing to 5.4 min.", "HSE06 single point with band energies (38 atoms, 18 k-points, bands at 6 k-points, spin-polarised): 4.3 min on 32 vCPUs (Intel Xeon).", "HSE06 single point (76 atoms, 4 k-points, spin-polarised, cell with vacuum): 4.5 h on 32 vCPUs (Intel Xeon).", "Together these used 403 vCPU-hours.", "These runs were for 6 cuts of its faces together."]}}